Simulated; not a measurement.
{"formula": "K3NpZr2Te6", "space_group": "P-1", "property": "Mössbauer parameters", "of": {"nucleus": "237Np"}, "method": {"name": "r²SCAN+rVV10", "program": "dft", "known_error": "In our tests its isomer shifts missed 6 measured ones by 6 mm/s on average, of a range of 92."}, "notes": ["The parameters are for atoms at rest. They are calculated with harder PAW data than usual. Velocities are for the γ ray of 59.54 keV. The coupling is eQVzz, for the ground level's tabulated quadrupole moment Q of +3886 mb (Stone, IAEA, INDC(NDS)-0833, 2021).", "The isomer shift is against NpAl₂, from the density at the nucleus by a straight line that is fitted to the measured shifts of 6 sites. So few sites, of which only one is in a metal, make the known error itself unsure. The one of Np(VI) was missed by 16 mm/s when it was left out of the fit. We haven't compared this nucleus's calculated couplings with measured ones.", "Spin–orbit coupling is left out, which can move the gradients at and beside Np and Te. In our tests it moved some heavy elements' by next to nothing, and Bi's in Bi₂Se₃ by over half.", "The gradients are those of the magnetic state, whose order, uneven filling of the orbitals or slight distortion can give a site a gradient or an asymmetry that the structure's symmetry forbids.", "The remaining notes are on the crystal's structure and ground state.", "A partly filled 5f shell has several states in r²SCAN, and a calculation can end in one that is up to 0.1 eV per atom above the lowest, with another gap and another ranking of the magnetic orders. In our tests, r²SCAN's volumes for metals with moments on uranium, plutonium or americium ran from 6% too small to 15% too large. An order of the 5f electrons can distort a crystal far more here than it really does: in our tests it strained a cubic one by 3.5%.", "The ground state's moments on neptunium are the spins alone, without the orbital moments that spin–orbit coupling brings. The real moments on neptunium, and their order, may be quite different, and in many such metals they vanish.", "DFT can miss strong correlation in the 5f bands of neptunium, so the real states at the Fermi level may be quite different.", "r²SCAN+rVV10 can give a metal moments that are too large, or that the real one lacks, and can choose the wrong order."], "caution": "The crystal's structure or ground state is in some doubt; see the notes after the results.", "values": {"sites": {"Np": {"isomer_shift_mm_per_s": 22, "quadrupole_coupling_mm_per_s": null}}}, "structure": {"cell": {"a": 7.431, "b": 7.433, "c": 8.577, "alpha": 82.31, "beta": 72.76, "gamma": 61.02}, "sites": [["K", "1a", 0, 0, 0], ["K", "2i", 0.3473, 0.3175, 0.0016], ["Np", "1f", 0.5, 0, 0.5], ["Zr", "2i", 0.1568, 0.653, 0.4988], ["Te", "2i", 0.082, 0.3461, 0.7185], ["Te", "2i", 0.2167, 0, 0.2964], ["Te", "2i", 0.4289, 0.6499, 0.7065]], "relaxed_in": "r²SCAN+rVV10", "starting_structure": "a calculated one from the Alexandria database"}, "ground_state": {"method": "r²SCAN+rVV10", "program": "dft", "energy_above_hull_meV_per_atom": 24, "magnetic_order": "ferromagnetic", "kind_of_order_is_decided_in_this_method": false}, "notes_on_the_results": {"notes": ["At Np the calculation gives a quadrupole coupling eQVzz of +11.38 mm/s, from Vzz = +5.82 towards a neighbouring Te and η = 0.72, with Vzz in 10²¹ V/m².", "No quadrupole coupling is given as a value, since the f shell may be partly filled, and this calculation can't be relied on for which of its orbitals are filled.", "No hyperfine field is given, since at Np it usually comes mostly from the 5f electrons' orbital moment, which needs spin–orbit coupling.", "The remaining notes are on the crystal's structure and ground state.", "The crystal's relaxation began in space group C2/m with 12 atoms in the primitive cell, and didn't keep that symmetry.", "The magnetic order is undecided, since an order that lay near or below parallel spins in rougher runs has no final run on this structure."]}, "run_times": {"this_property": ["r²SCAN+rVV10 single point with electric field gradients, 2 runs (24 atoms, spin-polarised, 800 eV cutoff): 19 min (120 k-points) and 22 min (240 k-points) on 32 vCPUs (Intel Xeon)."]}}